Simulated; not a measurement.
{"formula": "K2FeC4O4", "space_group": "Fddd", "property": "effective masses", "method": {"name": "r²SCAN without spin–orbit coupling or phonons, as the bare bands' conductivity masses, averaged over each edge's carriers at 300 K", "program": "The DFT code and BoltzTraP2 26.3.1"}, "notes": ["A carrier's mass is the harmonic mean over directions.", "The distance to the next band is the least at one k-point, among the states within 0.1 eV of the edge.", "Coordinates of k are in the reciprocal axes of the conventional cell.", "The remaining notes are on the crystal's structure and ground state.", "The gap in r²SCAN is typically 20 to 30% too narrow, by our tests."], "caution": "Some of these results are doubtful; see the notes after them.", "values": {"electron_mass_mₑ": 5.8, "electron_masses_by_direction_mₑ": {"along a": 4.0, "along c": 5.1, "along b": 15}, "electron_density_of_states_mass_mₑ": 7.8, "effective_density_of_conduction_states_at_300_K_per_cm3": 5.5e+20, "conduction_bottom_at": "Γ", "distance_to_the_next_conduction_band_eV": 0.0, "hole_mass_mₑ": 12, "hole_masses_by_direction_mₑ": {"along c": 8.7, "along a": 10, "along b": 27}, "hole_density_of_states_mass_mₑ": 13, "effective_density_of_valence_states_at_300_K_per_cm3": 1.2e+21, "valence_top_at": "near k = (0.56, 0, 0)", "distance_to_the_next_valence_band_eV": 0.0}, "structure": {"origin_choice": 2, "cell": {"a": 5.538, "b": 11.521, "c": 22.958}, "sites": [["K", "16g", 0.125, 0.125, 0.4483], ["Fe", "8a", 0.125, 0.125, 0.125], ["C", "32h", 0.0739, 0.3009, 0.3305], ["O", "32h", 0.0327, 0.2552, 0.9501]], "relaxed_in": "r²SCAN", "starting_structure": "a measured one from the Crystallography Open Database"}, "ground_state": {"method": "r²SCAN", "program": "dft", "energy_above_hull_meV_per_atom": 330, "magnetic_order": "none"}, "notes_on_the_results": {"on_the_method": {"known_error": "We have no test on bands as narrow as its electrons' and holes', whose masses depend strongly on the functional, and whose real carriers often hop as small polarons."}}, "run_times": {"this_property": ["r²SCAN single point with band energies, 5 runs (22 atoms, 32 k-points): from 8 s (bands at 42 k-points) to 33 s (bands at 320 k-points) on 16 vCPUs (AMD EPYC), summing to 97 s.", "BoltzTraP2, band interpolation and Boltzmann transport (22 atoms, 15 bands, 423 irreducible k-points): 6 s on 4 vCPUs (Intel Xeon).", "Together these used 26 vCPU-minutes."]}}